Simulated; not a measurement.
{"step": "H in the O vacancy + H on a nearby anion → the vacancy + H₂, in a cell of charge +2", "site": "a vacancy of O", "place": "2.6 Å into the amorphous InGa₃Zn₂O₈ from interface 2, amorphous InGa₃Zn₂O₈ over amorphous HfO₂", "stack": "amorphous HfO₂ on amorphous InGa₃Zn₂O₈", "series": ["the reactions of one O vacancy (at O102, a vacancy of O) in a stack of amorphous HfO₂ on amorphous InGa₃Zn₂O₈, by the reagent", "the step H in the O vacancy + H on a nearby anion → the vacancy + H₂, in a cell of charge +2, at the O vacancy of amorphous InGa₃Zn₂O₈ in a stack of amorphous HfO₂ on amorphous InGa₃Zn₂O₈, by its depth at interface 2, amorphous InGa₃Zn₂O₈ over amorphous HfO₂", "H in the O vacancy + H on a nearby anion → the vacancy + H₂, in a cell of charge +2, at the vacancy that O102 leaves in a stack of amorphous HfO₂ on amorphous InGa₃Zn₂O₈, and in stacks made from the same glass, by the channel's share of In among In and Ga"], "model": "The clean cell has 260 atoms and is 11.0 × 11.0 Å in the plane. It repeats 14 Å of amorphous InGa₃Zn₂O₈ and 12 Å of amorphous HfO₂, with no vacuum. The periodic stack has 14 Å of amorphous InGa₃Zn₂O₈ and 12 Å of amorphous HfO₂, with two abrupt interfaces and no hydrogen. Both glasses were melted and quenched together, with walls to keep their cations from mixing, on the learned potential NEP89, and then annealed on the learned potential PET-MAD, while a restraint kept the layers from polarising along the normal. This one was chosen from 8 that r²SCAN relaxed, by their energies, gaps, built-in fields and odd coordinations. It was quenched as InGaZnO₄, and Ga then replaced half of the In, evenly in depth and on the sites with fewer neighbours. r²SCAN aged it by keeping whichever of 601 local disturbances lowered it, and relaxed its atoms and its period at a fixed area. The glass rearranged on that replacement, with atoms moving by up to 2.3 Å, so a site may have other neighbours than in the InGaZnO₄ stack. It is one model of many possible local structures.", "method": "Plane-wave PAW DFT in our DFT code, with waves that fade out about a cutoff of 510 eV and end at 561, the one k-point (¼, ¼, ¼) and 0.01 eV of Gaussian smearing. A model of springs sketched routes for this step, with its possible partners and the sides from which they meet. A learned potential followed those, and proposed 4 routes. The meta-GGA r²SCAN took a single point at each one's top, and relaxed the ends of each, with all atoms free in a fixed lattice. It ran a climbing-image nudged elastic band of five inner images on 2 of them, and the one with about the lowest top is given, with a preference for the named bonds and for low ends. The screened hybrid HSE06 then relaxed that route's ends and band again. The values in the double range-separated hybrid HISS are single points on HSE06's structures. A charge's periodic images are removed by this study's own solution of Komsa and Pasquarello's model for layered dielectrics. A band edge is the bulk's in the same functional, lined up by the potential in its layer. Every functional's start, top and end were solved with a search for lower electronic states. This is one step at one site of one model, and another mechanism can be lower. The energies have no vibrations, tunnelling or temperature.", "known_errors": "Against 10 measured activation energies of H₂'s reaction with dangling bonds and of the H's loss, with zero-point terms, HSE06 was 0.35 eV off on average (16% of their size). That missed our marks, but beat predicting no change between like cases. The others' mean misses were: HISS 0.36 eV (17%), r²SCAN 0.39 eV (18%). At the Si and Ge of a channel, its barriers counted from H₂ in the gas were on average 0.33 eV too low (21%), and its energies to free an H atom 0.48 eV too high (18%). Some of the measured barriers count from H₂ dissolved in the oxide, which could move that first error by 0.1 eV (6%) either way. Those are all in Si, SiGe, SiC or SiO₂, and no other material's, passivant's or step's energy was checked. In 162 cases drawn at random, a wider search from another seed found a top over 0.1 eV lower in r²SCAN for 11, by up to 1.05 eV (65% of its barrier). In 124 cases, VASP's r²SCAN barrier on the same structures differed by 0.01 eV on average (0.9%).", "notes": ["In r²SCAN another route's start, with the reactants placed otherwise, lies 0.49 eV under this one's, so the barrier from there is that much higher."], "conventions": "The reaction energy is the end's less the start's. Each is this route's own local minimum, with the reactants or the products side by side, and their lowest form can lie well under it. Atoms keep their numbers in the clean stack, but for added ones and the site's own H, which follow those, and z runs across the layers. Each near atom is given in one periodic image, so a bond may cross the cell's edge. An IAO charge is an atom's charge in our DFT code's intrinsic atomic orbitals. This thin cell's gap is wider than the bulk's, so it can hold a carrier on atoms that it would leave in a thick layer.", "bonds_in_HSE06": {"broken": ["In39–H261", "Zn52–H261", "O110–H262"], "formed": ["H261–H262"]}, "barrier_eV": {"HSE06": 0.58, "HISS": 0.59, "r²SCAN": 0.5}, "reverse_barrier_eV": {"HSE06": 0.21, "HISS": 0.25, "r²SCAN": 0.22}, "reaction_energy_eV": {"HSE06": 0.37, "HISS": 0.34, "r²SCAN": 0.28}, "agreement_of_the_functionals": {"spread_of_the_barrier": "0.09 eV, or 16% of HSE06's barrier", "all_give_the_reaction_energy_one_sign": true}, "paths": {"HSE06": {"distance_along_it_angstrom": [0.0, 0.46, 0.96, 1.42, 1.89, 2.37, 2.85], "uncorrected_energy_eV": [0.0, 0.08, 0.2, 0.58, 0.44, 0.37, 0.35], "lengths_angstrom": {"In39–H261": [2.11, 1.93, 1.84, 1.99, 2.18, 2.38, 2.63], "Zn52–H261": [1.76, 2.16, 2.56, 2.62, 2.62, 2.64, 2.47], "O110–H262": [0.97, 0.98, 1.01, 1.39, 1.9, 2.24, 2.37], "H261–H262": [1.74, 1.58, 1.34, 0.88, 0.77, 0.76, 0.76]}}, "r²SCAN": {"distance_along_it_angstrom": [0.0, 0.44, 1.02, 1.46, 1.93, 2.43, 2.99], "uncorrected_energy_eV": [0.0, 0.09, 0.21, 0.5, 0.37, 0.29, 0.27], "lengths_angstrom": {"In39–H261": [2.12, 1.94, 1.84, 1.98, 2.18, 2.37, 2.68], "Zn52–H261": [1.73, 2.12, 2.61, 2.66, 2.65, 2.66, 2.48], "O110–H262": [0.98, 0.98, 1.02, 1.4, 1.9, 2.26, 2.42], "H261–H262": [1.77, 1.6, 1.31, 0.88, 0.77, 0.76, 0.76]}}}, "hydrogen's_vibrations_in_r²SCAN": {"moving_atoms_with_all_others_held": ["H261", "H262"], "harmonic_modes_per_cm": {"start": [718, 762, 890, 990, 1160, 3422], "top": ["252i", 542, 738, 1184, 1312, 2395], "end": [155, 480, 513, 608, 666, 4146]}, "zero_point_energy_to_add_eV": {"barrier": {"H": -0.11, "D": -0.078}, "reverse_barrier": {"H": -0.025, "D": -0.017}, "reaction_energy": {"H": -0.085, "D": -0.06}}}, "rates": {"about": "Estimates as (kT/h) exp(−barrier/kT), with any zero-point term above, and with no entropy or tunnelling. They are for atoms that already lie as at that end, so the supply of a reactant isn't in them. A barrier under 0.15 eV has none, nor has a path with no top between its ends, or an end that is held or that lies over a dip. The isotope ratio is from the harmonic partition functions of the modes above. An error of 0.1 eV is a factor of 18 at 125 °C, and of 6 at 400 °C.", "forward at 125 °C": {"log10_per_second": {"HSE06": 7.0, "HISS": 6.8, "r²SCAN": 8.0}, "spread_in_decades": 1.2, "rate_over_that_with_D_for_every_moving_H": 2.7}, "forward at 400 °C": {"log10_per_second": {"HSE06": 9.6, "HISS": 9.6, "r²SCAN": 10.2}, "spread_in_decades": 0.6, "rate_over_that_with_D_for_every_moving_H": 2.0}, "reverse at 125 °C": {"log10_per_second": {"HSE06": 10.6, "HISS": 10.1, "r²SCAN": 10.5}, "spread_in_decades": 0.5, "rate_over_that_with_D_for_every_moving_H": 2.0}, "reverse at 400 °C": {"log10_per_second": {"HSE06": 11.8, "HISS": 11.5, "r²SCAN": 11.7}, "spread_in_decades": 0.3, "rate_over_that_with_D_for_every_moving_H": 1.9}}, "electrons_in_HSE06": {"gap of amorphous InGa₃Zn₂O₈, eV": 2.86, "start": {"iao_charges": {"H261": -0.39, "H262": 0.37, "Ga13": 1.03, "Zn52": 1.47, "In39": 1.1, "O110": -0.9}, "localised orbitals over the valence edge of amorphous InGa₃Zn₂O₈": [{"eV": 4.88, "spin": "both", "filling": 0.0, "largest_shares": {"In39": 0.09, "H261": 0.06, "Zn52": 0.04, "O225": 0.03}}]}, "top": {"iao_charges": {"H261": -0.18, "H262": 0.21, "Ga13": 1.05, "Zn52": 1.48, "In39": 1.15, "O110": -1.04}}, "end": {"iao_charges": {"H261": 0.02, "H262": 0.04, "Ga13": 1.02, "Zn52": 1.48, "In39": 1.19, "O110": -1.14}, "localised orbitals over the valence edge of amorphous InGa₃Zn₂O₈": [{"eV": 4.86, "spin": "both", "filling": 0.0, "largest_shares": {"In39": 0.12, "H262": 0.04, "O70": 0.03, "O125": 0.03}}]}}, "ends_in_HSE06": {"start": [{"atom": "H261", "bonds_angstrom": {"Zn52": 1.76, "In39": 2.114}, "bond_angles_degrees": [128.6]}, {"atom": "H262", "bonds_angstrom": {"O110": 0.974}}, {"atom": "Ga13", "bonds_angstrom": {"O231": 1.896, "O206": 1.9, "O222": 1.906, "O110": 1.927, "O107": 2.001}}, {"atom": "Zn52", "bonds_angstrom": {"H261": 1.76, "O215": 1.88, "O96": 2.047, "O124": 2.169}, "bond_angles_degrees": [90.1, 94.6, 102.7, 119.7, 120.0, 130.7]}, {"atom": "In39", "bonds_angstrom": {"O225": 2.071, "O70": 2.108, "H261": 2.114, "O125": 2.144, "O61": 2.188, "O181": 2.263}}, {"atom": "O110", "bonds_angstrom": {"H262": 0.974, "Ga13": 1.927, "Zn53": 1.971, "Zn49": 2.098}, "bond_angles_degrees": [87.7, 99.4, 99.6, 101.7, 117.5, 139.2]}], "end": [{"atom": "H261", "bonds_angstrom": {"H262": 0.758}}, {"atom": "H262", "bonds_angstrom": {"H261": 0.758}}, {"atom": "Ga13", "bonds_angstrom": {"O110": 1.837, "O231": 1.907, "O222": 1.919, "O206": 1.932, "O107": 2.053}}, {"atom": "Zn52", "bonds_angstrom": {"O215": 1.828, "O96": 1.89, "O124": 2.051}, "bond_angles_degrees": [103.9, 119.7, 136.1]}, {"atom": "In39", "bonds_angstrom": {"O225": 2.039, "O70": 2.09, "O125": 2.108, "O61": 2.123, "O181": 2.264}}, {"atom": "O110", "bonds_angstrom": {"Ga13": 1.837, "Zn53": 1.9, "Zn49": 1.936}, "bond_angles_degrees": [98.6, 117.9, 136.5]}]}, "near_atoms_in_HSE06_angstrom": {"start": {"H262": [-0.48, 0.21, -0.28], "H261": [0.61, -0.64, 0.77], "O110": [-0.76, 1.14, -0.2], "Ga13": [0.77, 1.91, 0.69], "O96": [-1.94, -1.41, 0.3], "In39": [1.66, -1.67, -0.75], "Zn49": [-2.68, 0.44, 0.26], "Zn53": [-1.02, 1.58, -2.1], "Zn52": [-0.62, -1.27, 1.86], "O204": [-0.17, 0.03, -2.86], "O107": [2.03, 1.89, -0.86], "Zn50": [-0.91, -3.1, -0.21], "O206": [-0.02, 2.06, 2.41], "O125": [0.08, -2.55, -1.89], "O222": [2.4, 1.77, 1.67], "O70": [1.21, -3.18, 0.64], "O225": [2.48, -0.5, -2.25], "O181": [3.33, -0.97, 0.62], "Ga36": [2.99, 0.07, 2.14], "O215": [-1.64, -0.4, 3.19], "O220": [1.96, -1.01, 3.2], "O231": [0.56, 3.78, 0.5], "Ga18": [-0.98, 1.19, 3.7], "O98": [-3.56, 1.79, -0.99], "O124": [-0.2, -3.01, 3.08], "Ga10": [3.38, 2.74, 0.39], "Zn44": [-1.25, 4.36, 0.04], "O61": [3.51, -2.65, -1.4], "O103": [-2.45, -3.94, 1.12], "In24": [0.76, 4.02, 2.73], "Ga27": [4.23, -2.72, 0.36], "Ga1": [-1.5, -4.31, 2.63]}, "top, those over 0.1 Å from the start": {"H262": [0.0, 0.0, 0.0], "H261": [0.58, -0.58, 0.34], "In39": [1.68, -1.71, -0.87], "Zn49": [-2.54, 0.55, 0.26], "Zn53": [-0.93, 1.51, -2.03], "Zn52": [-1.16, -1.56, 2.03], "O125": [0.09, -2.64, -1.97], "O215": [-1.75, -0.38, 3.31], "Ga1": [-1.55, -4.39, 2.68]}, "end, those over 0.1 Å from the start": {"H262": [0.15, -0.34, 0.64], "H261": [0.72, -0.5, 1.11], "O110": [-0.9, 1.64, -0.14], "In39": [1.72, -1.82, -0.93], "Zn49": [-2.5, 0.62, 0.23], "Zn53": [-0.92, 1.52, -2.03], "Zn52": [-1.29, -1.6, 2.05], "O125": [0.08, -2.67, -1.95], "O70": [1.12, -3.08, 0.62], "O181": [3.22, -1.03, 0.57], "O215": [-1.78, -0.39, 3.33], "O231": [0.68, 3.84, 0.59], "O98": [-3.66, 1.8, -1.04], "Zn44": [-1.2, 4.13, -0.03], "O61": [3.59, -2.68, -1.46], "Ga1": [-1.54, -4.4, 2.68]}}, "other_routes_in_r²SCAN": ["Its top lies 0.07 eV over the given one's."], "run_times": ["r²SCAN relaxation in our DFT code (260 atoms): 227 s on 16 vCPUs (AMD EPYC).", "r²SCAN single point with a search for lower states in our DFT code, 4 runs (260 to 261 atoms): 201 to 342 s each on 32 vCPUs (AMD EPYC, Intel Xeon).", "sketches of the reaction's routes from a model of springs: 3 s on 2 vCPUs (Intel Xeon).", "searches for saddles and their ends with a learned potential, and not DFT (261 atoms): 27 s on one shared H100.", "r²SCAN single point in our DFT code, 4 runs (261 atoms): 68 to 199 s each on 16 vCPUs (AMD EPYC, Intel Xeon).", "r²SCAN relaxation of a reaction's end in our DFT code, 8 runs (261 atoms): 150 to 510 s each on 16 vCPUs (AMD EPYC, Intel Xeon).", "r²SCAN elastic band in our DFT code, 2 runs (261 atoms): 574 to 972 s each on 32 vCPUs (AMD EPYC, Intel Xeon).", "HSE06 relaxation in our DFT code (260 atoms): 405 s on 32 vCPUs (AMD EPYC).", "HSE06 single point with a search for lower states in our DFT code (260 atoms): 1,134 s on 32 vCPUs (AMD EPYC).", "HSE06 relaxation of a reaction's end in our DFT code (261 atoms): 457 s on 32 vCPUs (Intel Xeon).", "HSE06 relaxation of a reaction's end in our DFT code (261 atoms): 19 s on one H200.", "HSE06 elastic band in our DFT code (261 atoms): 128 s on one H200.", "HSE06 single point with a search for lower states in our DFT code, 3 runs (261 atoms): 58 to 61 s each on one H200.", "HISS single point with a search for lower states in our DFT code, 3 runs (261 atoms): 78 to 84 s each on one H200.", "HISS single point with a search for lower states in our DFT code (260 atoms): 1,857 s on 32 vCPUs (Intel Xeon).", "r²SCAN displacements of hydrogen in our DFT code, 3 runs (261 atoms): 397 to 886 s each on 16 vCPUs (AMD EPYC, Intel Xeon)."]}